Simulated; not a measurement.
{"series": "SiF4* → SiF3* + F* on Mo(321)", "what_changes": "the layer that covers the face", "about": "These values are gathered from the members' own records, and the series may have further members that aren't given here. A pair of members is compared in the methods that have both. The methods disagree on it if two put it in opposite orders, each by more than any stated margin, and it's otherwise too close to tell if one is within that margin. Signs are counted likewise. A percentage is null where the mean size is within the margin. Agreement between methods doesn't show that they're right.", "quantities": [{"quantity": "the top above the free molecule, in eV", "methods_and_checks": ["Plane-wave PAW DFT. rev-vdW-DF2 made the structures and vibrations, from starts that learned potentials proposed, and r²SCAN+rVV10, optB88-vdW and RPBE are single points on those structures. optB88-vdW is close kin to rev-vdW-DF2, so their agreement shows little. RPBE has no dispersion, so it binds large fragments too weakly, to the slab and to each other. A star marks what is adsorbed. Energies are electronic, with no zero-point energy unless they say so. PET-MAD ran with D3 dispersion. A covered cell keeps its whole layer, and no barrier to getting through that is counted. Against 15 barriers of small molecules on Ru, Rh, Ir and NiAl, derived from measurements (three are those of functionals that match molecular beams, one of them RPBE), the mean absolute error was 0.41 eV (46% of the mean size) in rev-vdW-DF2, 0.50 (55%) in r²SCAN+rVV10, 0.35 (39%) in optB88-vdW and 0.16 (18%) in RPBE. On average rev-vdW-DF2 put the 7 from the gas 0.56 eV (77%) too low, the 5 splittings on the surface 0.29 eV (31%) too low and the 3 recombinations 0.28 eV (22%) too high. In rev-vdW-DF2, 29 differences between them of over 0.2 eV (0.87 on average) were 58% off, and 86% had the right sign. So rev-vdW-DF2 missed our pass mark (0.2 eV and 25%, with differences under 50% off and 85% right in sign). RPBE met it. Trends between faces are barely tested. No measured case had a halogen, a precursor or a large ligand, or was on Mo or a silicide. That check is of clean faces. Among spectators only two values were checked, water's binding among O on Ru and CO's barrier to burning among O on Rh (with 0.44 of a layer, against the measured 0.5), and the mean absolute error was 0.18 eV (20% of the mean size) in rev-vdW-DF2, 0.33 (37%) in r²SCAN+rVV10, 0.18 (21%) in optB88-vdW and 0.27 (30%) in RPBE. These are too few for a pass."], "members": [{"member": "none", "note": "The saddle's mode hardly changes the reacting F–Si distance, so it's mainly another motion, such as a turn, a slide or an approach to the slab.", "rev-vdW-DF2": -0.15, "r²SCAN+rVV10": -0.34, "optB88-vdW": -0.2, "RPBE": 0.4}, {"member": "Si*, 18 in the cell, or 16.2 a nm²", "note": "Its own record lists doubts.", "rev-vdW-DF2": 0.89, "r²SCAN+rVV10": 0.88, "optB88-vdW": 0.83, "RPBE": 1.59}], "agreement": {"margin": 0.05, "all methods but RPBE": {"on_each_member's_sign": {"agree": 2, "disagree": 0}, "on_each_pair's_order": {"agree": 1, "disagree": 0}}, "all methods": {"on_each_member's_sign": {"agree": 1, "disagree": 1}, "on_each_pair's_order": {"agree": 1, "disagree": 0}}, "r²SCAN+rVV10 against rev-vdW-DF2": {"on_each_member's_sign": {"agree": 2, "disagree": 0}, "on_each_pair's_order": {"agree": 1, "disagree": 0}, "mean_difference": -0.1, "mean_absolute_difference_as_percent_of_the_mean_size": 19.2, "mean_absolute_difference_in_changes_between_members_as_percent_of_their_mean_size": 17.3}, "optB88-vdW against rev-vdW-DF2": {"on_each_member's_sign": {"agree": 2, "disagree": 0}, "on_each_pair's_order": {"agree": 1, "disagree": 0}, "mean_difference": -0.055, "mean_absolute_difference_as_percent_of_the_mean_size": 10.6, "mean_absolute_difference_in_changes_between_members_as_percent_of_their_mean_size": 1.0}, "RPBE against rev-vdW-DF2": {"on_each_member's_sign": {"agree": 1, "disagree": 1}, "on_each_pair's_order": {"agree": 1, "disagree": 0}, "mean_difference": 0.625, "mean_absolute_difference_as_percent_of_the_mean_size": 120.2, "mean_absolute_difference_in_changes_between_members_as_percent_of_their_mean_size": 14.4}}}]}